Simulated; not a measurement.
{"property": "binding energies and charge levels of a defect pair", "host": "zinc-blende CdTe", "formula": "CdTe", "space_group": "F-43m", "defect": "F on a site of Te next to a vacancy of Cd", "symbol": "F_Te–v_Cd", "method": "The defects' values and the gaps are calculated by DFT, and not measured. The main ones are the hybrid HSE06's, with r²SCAN's beside them where those were obtained. The program is the DFT code, a plane-wave PAW code, at 420 eV, with one mean-value k-point in each supercell. In every functional the cell is held at r²SCAN's lattice, and the host's sites and the distances between them are r²SCAN's. At each charge r²SCAN relaxed many starts in the small cell (sites, bonds made or broken, spins and random moves), and the best of those in the main cell. HSE06 then relaxed the best few at the charges that might be stable, with further starts where a carrier might settle on one atom. Charged cells have Kumagai and Oba's correction (Phys. Rev. B 89, 195205), by our own code, with the static permittivity. Band edges are the perfect crystal's in the same functional, a hybrid's from a coarse mesh plus r²SCAN's change to a fine one, and they aren't shifted to the measured gap. As a check of the size, r²SCAN's lowest structures were relaxed again in the large cell. There is no spin–orbit coupling, dispersion term or vibrational energy. Each run's spin is collinear and fixed. Open shells with no net spin were tried only on dangling bonds in a covalent crystal, or where some moments had turned over by themselves. Holes on separate anions were mostly tried only with parallel spins, so their net spin is undecided.", "known_error": "Against 60 measured levels of pairs, most of them in Si and none a deep one in an oxide, this method's HSE06 missed by 0.09 eV on average and by at most 0.42, so close levels or spins may be in the wrong order, and 14 of the 60 came out metastable or at or beyond a band's edge. Against 18 measured binding energies HSE06 missed by 0.21 eV on average and by at most 0.74, nearly always binding too strongly. Other functionals' values weren't checked against measurements. Levels in wide-gap oxides and nitrides are probably less sure, since they move with the share of exact exchange. The large cell moved about 95% of r²SCAN's levels and bindings by 0.09 eV or less, though it tends to move a layered host's further. Searching 61 defects again, with three times the random moves, found a lower state in HSE06 for 5 of them, by 0.2 to 0.5 eV, and at 7 of 183 stable charges.", "definitions": "The two parts are nearest neighbours of their kinds of site, and an interstitial lies beside its partner or on an atom beside it. A binding energy is the separate parts' energy less the pair's, so it's positive where they attract. At a fixed charge the parts share it in the cheapest way that their counted states allow, which may leave a hole (h⁺) or an electron (e⁻) to the crystal. At a given Fermi level each has its own stable charge, and electrons come and go at that level. A neutral defect is the lowest of its neutral state and its charged ones with their carriers given to the crystal, at the band's edge or self-trapped. Each charge has the lowest sites, shape and spin that were found for it, so a level may join states on unlike sites. Levels are thermodynamic. Stable charges, structures and unlabelled values are HSE06's. A level at or just beyond an edge is of a localised state, and may lie inside the real gap, above all where HSE06's is too narrow. Another functional's values are for the same charges, from its own valence band, and may lie outside its own gap. They're left out where no such state was obtained in it, or its lowest isn't counted. A state isn't counted if a carrier has over 30% of its weight spread on the far half of the atoms, so shallow, hydrogen-like levels are missing, and such a donor or acceptor shows as charged across the gap. Nor is one in which the host breaks down at an extreme charge, by joining its anions with more holes than the parts bring or by further atoms leaving their sites, though most that have a milder charge's shape do count, as do most pairs with v_O at +2. Such states weren't searched in full. A state's energy is its cell's less the perfect cell's, with its electrons exchanged at the valence band's top and no reservoir for its atoms. Its nearest atoms are in Å from its middle. An atom's moment is the spin in its share of the cell, which can be a neighbour's dangling bond's. A small v is a vacancy.", "notes_with_values_in_HSE06_unless_they_name_another_method": ["Some of these results are doubtful; see the notes after them."], "band_gap_eV": {"HSE06": 1.51, "r2SCAN": 1.17}, "binding_energies": {"at_fixed_charge": [{"reaction": "F_Te(+1) + v_Cd(0) → F_Te–v_Cd(+1)", "binding_eV": {"HSE06": 0.69, "r2SCAN": 0.68, "r2SCAN_in_the_large_cell": 0.7}}, {"reaction": "F_Te(+1) + v_Cd(-2) → F_Te–v_Cd(-1)", "binding_eV": {"HSE06": 1.1, "r2SCAN": 1.09, "r2SCAN_in_the_large_cell": 1.08}}], "by_fermi_level_in_HSE06": [{"fermi_level": "the valence band's top", "reaction": "F_Te(+1) + v_Cd(0) → F_Te–v_Cd(+1)", "doubt": "Undecided, since in HSE06 it would move by -0.5 eV with the rearranged states that aren't counted.", "binding_eV": {"HSE06": 0.69}}, {"fermi_level": "mid-gap", "reaction": "F_Te(+1) + v_Cd(-2) → F_Te–v_Cd(-1)", "binding_eV": {"HSE06": 1.1}}, {"fermi_level": "the conduction band's bottom", "reaction": "F_Te(-1) + v_Cd(-2) → F_Te–v_Cd(-1) + 2 e⁻", "binding_eV": {"HSE06": 1.01}}], "between_neutral_defects_in_HSE06": {"binding_eV": {"HSE06": 1.72}, "with_their_carriers_in_the_crystal": ["F_Te(+1)"]}}, "stable_charges_in_HSE06": [1, -1], "charge_transition_levels": [{"transition": "(+1/-1)", "above_valence_band_eV": {"HSE06": 0.34, "r2SCAN": 0.03, "r2SCAN_in_the_large_cell": 0.03}, "below_conduction_band_in_HSE06_eV": 1.18}], "levels_of_metastable_charges_between": [{"transition": "(+1/0)", "above_valence_band_eV": {"HSE06": 0.48}, "below_conduction_band_in_HSE06_eV": 1.03}, {"transition": "(0/-1)", "above_valence_band_eV": {"HSE06": 0.19}, "below_conduction_band_in_HSE06_eV": 1.32}], "parts_alone": {"F_Te": {"stable_charges_in_HSE06": [1, -1], "charge_transition_levels": [{"transition": "(+1/-1)", "above_valence_band_eV": {"HSE06": 1.46, "r2SCAN": 1.08, "r2SCAN_in_the_large_cell": 1.07}, "below_conduction_band_in_HSE06_eV": 0.05}], "levels_of_metastable_charges_between": [{"transition": "(0/-1)", "above_valence_band_eV": {"HSE06": 0.98, "r2SCAN": 0.67, "r2SCAN_in_the_large_cell": 0.66}, "below_conduction_band_in_HSE06_eV": 0.53}]}, "v_Cd": {"stable_charges_in_HSE06": [0, -2], "charge_transition_levels": [{"transition": "(0/-2)", "above_valence_band_eV": {"HSE06": 0.54, "r2SCAN": 0.23, "r2SCAN_in_the_large_cell": 0.22}, "below_conduction_band_in_HSE06_eV": 0.97}], "levels_of_metastable_charges_between": [{"transition": "(0/-1)", "above_valence_band_eV": {"HSE06": 0.65, "r2SCAN": 0.14, "r2SCAN_in_the_large_cell": 0.12}, "below_conduction_band_in_HSE06_eV": 0.87}, {"transition": "(-1/-2)", "above_valence_band_eV": {"HSE06": 0.44, "r2SCAN": 0.32, "r2SCAN_in_the_large_cell": 0.32}, "below_conduction_band_in_HSE06_eV": 1.07}]}}, "states": [{"method": "HSE06", "charge": 3, "stable_for_fermi_levels_eV": null, "net_spin_μB": 0, "structure": "One F lies between the sites, with 1 Te at 1.93 Å. A 4-fold site of Te is empty, 3.24 Å from the F. A 4-fold site of Cd is empty, 1.51 Å from the F. The two empty sites are 2.84 Å apart. Of the host's other atoms, these have drawn together: Te–Te from 4.64 to 2.78 Å. Of the host's other atoms, these have drawn apart: Cd–Te from 2.84 to 4.28 Å and Cd–Te from 2.84 to 4.28 Å.", "energy_eV": {"HSE06": 14438.072}, "of_which_Kumagai_Oba_correction_eV": 0.496}, {"method": "HSE06", "charge": 1, "stable_for_fermi_levels_eV": [0.0, 0.34], "net_spin_μB": 0, "structure": "One F lies between the sites, with 2 Cd at 2.20 Å. A 4-fold site of Cd is empty, 3.62 Å from the F. A 4-fold site of Te is empty, 1.05 Å from the F. The two empty sites are 2.84 Å apart. Of the host's other atoms, these have drawn together: Te–Te from 4.64 to 2.78 Å. Of the host's other atoms, these have drawn apart: Te–Cd from 2.84 to 4.22 Å and Cd–Te from 2.84 to 4.23 Å.", "energy_eV": {"HSE06": 14437.254}, "of_which_Kumagai_Oba_correction_eV": -0.017, "nearest_atoms": ["F -1.25 0.60 -0.60", "Cd -1.99 -0.96 -1.95", "Cd -2.00 1.95 0.96", "Te 3.15 -2.09 0.12", "Te 3.15 -0.12 2.09", "Te -0.06 -2.61 2.61", "Cd 1.79 2.51 -2.51", "Te -3.50 3.80 -0.56", "Te -3.50 0.56 -3.80"], "next_state_found": {"method": "HSE06", "higher_by_eV": {"HSE06": 0.05}, "net_spin_μB": 0, "structure": "One F lies between the sites, with 2 Cd at 2.20 to 2.21 Å. A 4-fold site of Cd is empty, 3.61 Å from the F. A 4-fold site of Te is empty, 1.02 Å from the F. The two empty sites are 2.84 Å apart. Of the host's other atoms, these have drawn together: Te–Te from 4.64 to 2.78 Å. Of the host's other atoms, these have drawn apart: Cd–Te from 2.84 to 4.25 Å and Te–Cd from 2.84 to 4.29 Å."}}, {"method": "HSE06", "charge": 0, "stable_for_fermi_levels_eV": null, "net_spin_μB": 1, "structure": "One F lies between the sites, with 2 Cd at 2.20 Å. A 4-fold site of Cd is empty, 3.63 Å from the F. A 4-fold site of Te is empty, 1.05 Å from the F. The two empty sites are 2.84 Å apart. Its largest moments, in μB, are 0.34 on Te and 0.26 on Te.", "energy_eV": {"HSE06": 14437.734}, "of_which_Kumagai_Oba_correction_eV": 0}, {"method": "HSE06", "charge": -1, "stable_for_fermi_levels_eV": [0.34, 1.51], "net_spin_μB": 0, "structure": "One F lies between the sites, with 2 Cd at 2.20 to 2.21 Å. A 4-fold site of Te is empty, 1.06 Å from the F. A 4-fold site of Cd is empty, 3.64 Å from the F. The two empty sites are 2.84 Å apart.", "energy_eV": {"HSE06": 14437.927}, "of_which_Kumagai_Oba_correction_eV": 0.195, "nearest_atoms": ["F -0.61 -1.25 0.61", "Cd -1.98 -1.92 -0.98", "Cd 0.99 -1.92 1.98", "Te -0.33 2.92 -2.58", "Te 2.58 2.93 0.34", "Te 2.60 -0.03 -2.60", "Cd -2.49 1.82 2.49", "Te -0.54 -3.49 3.78", "Te -3.78 -3.49 0.54"], "next_state_found": {"method": "HSE06", "higher_by_eV": {"HSE06": 0.15}, "net_spin_μB": 0, "structure": "One F lies 0.82 Å from a 4-fold site of Te, with 3 Cd at 2.43 to 2.45 Å. A 4-fold site of Cd is empty, 3.66 Å from the F."}}], "search": {"charges_tried": [-3, -2, -1, 0, 1, 2, 3], "r2SCAN_relaxations_in_the_small_cell": 398, "r2SCAN_relaxations_in_the_main_cell": 46, "HSE06_relaxations": 16}, "host_crystal": {"lattice": "relaxed in r²SCAN", "primitive_cell_Å": ["3.2787 -3.2787 0.0000", "-3.2787 0.0000 -3.2787", "3.2787 3.2787 0.0000"], "atoms_Å": ["Cd 0.0000 0.0000 0.0000", "Te 1.6394 -1.6394 -1.6393"], "static_permittivity_in_r2SCAN_xx_yy_zz": [10.7, 10.7, 10.7], "supercells": {"small": {"atoms": 64, "nearest_image_Å": 13.1}, "main": {"atoms": 216, "nearest_image_Å": 19.7, "matrix": [[-3, -6, -3], [-3, 0, 3], [-3, 0, -3]], "k_point": [0.23, -0.23, -0.25]}, "large": {"atoms": 304, "nearest_image_Å": 24.1}}}, "notes_on_the_results": {"notes_with_values_in_HSE06_unless_they_name_another_method": ["v_Cd(+2) has a state in which atoms of the host have joined or left their sites to take the further holes, which isn't counted. It would lie under the less positive charges for a Fermi level below 0.26 eV."]}, "run_times": ["search of many r²SCAN relaxations, four at a time, in the small cell, 12 runs (63 to 64 atoms): 2,927 to 6,346 s each on 16 vCPUs (AMD EPYC, Intel Xeon).", "r²SCAN relaxation, in the main cell, 47 runs: 7 to 44 s each on one H100.", "HSE06 band edges, in the primitive cell (2 atoms): 16 s on 32 vCPUs (AMD EPYC).", "r²SCAN band edges, in the primitive cell, 2 runs (2 atoms): 8 to 29 s each on 32 vCPUs (AMD EPYC).", "HSE06 relaxation, in the main cell, 17 runs: 29 to 150 s each on one H100.", "r²SCAN relaxation, in the large cell, 3 runs: 12 to 20 s each on one H100."]}